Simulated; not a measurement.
{"formula": "AuInZrTe3", "space_group": "Cmcm", "property": "optical response and colour of a metal", "method": {"name": "r²SCAN+rVV10", "program": "dft", "known_error": "In our tests on 21 metals, its reflectance near 633 nm missed the measured one by 4 percentage points in the median, but by 19 to 28 in copper, TiN and AuAl₂, and in an earlier test by 38 in VN."}, "notes": ["The spectrum is that of independent particles, without local fields or spin–orbit coupling. The free electrons' damping isn't calculated, but taken as 0.1 eV. The transitions between bands are smeared by 0.1 eV, and their lifetimes, which would smooth peaks and dips, are left out.", "A reflectance is a flat surface's at normal incidence, and the colour is that of its mirror reflection in daylight. They and ε are means over polarisations. The film is free-standing and has that mean ε, and the sunlight is AM1.5G. The sphere is far smaller than the wavelength, and a value for a range is a mean over photon energy."], "caution": "Some of these results are doubtful; see the notes after them.", "structure": {"cell": {"a": 4.094, "b": 14.965, "c": 10.829}, "sites": [["Au", "4c", 0, 0.4626, 0.25], ["In", "4c", 0, 0.767, 0.25], ["Zr", "4a", 0, 0, 0], ["Te", "4c", 0, 0.0849, 0.25], ["Te", "8f", 0, 0.3606, 0.0429]], "relaxed_in": "r²SCAN+rVV10", "starting_structure": "a calculated one from the Open Quantum Materials Database"}, "values": {"unscreened_plasma_energy_of_free_electrons_eV": null, "polarisation_of_plasmon_and_onset": "none, as they are those of the mean ε", "lowest_plasmon_eV": null, "interband_onset_eV": null, "reflectance_percent": {"450 nm": 48, "550 nm": 48, "633 nm": 50, "650 nm": 50}, "permittivity_at_633_nm": {"ε1": 10, "ε2": 21}, "interband_ε2": {"0.5 eV": 8.3, "0.75 eV": 12, "1 eV": 11, "1.25 eV": 16, "1.5 eV": 20, "2 eV": 20, "3 eV": 15, "5 eV": 8.6}, "colour_CIELAB": {"L*": 75, "a*": 1, "b*": 0, "C*": 1}, "sunlight_absorbed_by_an_opaque_piece_percent": 52, "daylight_through_a_10_nm_film_percent": 23, "width_of_hyperbolic_range_eV": 0.0, "absorption_of_a_small_sphere_in_water_um2_per_um3": {"400 to 700 nm": 12, "700 to 1350 nm": 2.8}, "mean_interband_ε2_from_800_to_2500_nm": 14}, "ground_state": {"method": "r²SCAN+rVV10", "program": "dft", "energy_above_hull_meV_per_atom": 106, "magnetic_order": "none"}, "notes_on_the_results": {"notes": ["In this method it is a semimetal, whose few free carriers depend on how the Fermi level is smeared. Their plasma energy comes out about 0.9 eV (1.3 along a, 0.4 along b and 0.8 along c), which is too rough to count as a value, and the plasmon gets none either.", "Up to 8 eV, the mean ε₂ of the transitions between bands has a local peak of 21 at 1.8 eV. It is already over 1 at 0.3 eV, the lowest energy that is looked at, so no onset is given.", "At 633 nm, depending on the polarisation, it reflects 48% along a, 47% along b and 54% along c, a contrast of 7 points.", "The absorption of a small sphere of it in water has no strong, clear peak between 0.5 and 5 eV, but rises to 60 μm² per μm³ by 5 eV. The sphere's plasmon needs ε₁ near −3.5 and a small ε₂.", "From 3.19 eV to 3.71 eV, ε₁ is negative for one polarisation and positive for another, and that is the widest of several such stretches. But to count as hyperbolic it has to be larger in size than ε₂ in both, and no such range is 0.05 eV wide. Within that stretch it comes nearest at 3.40 eV, where ε is 1.4 + 12i along a, 2.5 + 13i along b and −1.2 + 13i along c.", "The remaining notes are on the crystal's structure and ground state.", "The ground state's bands, in r²SCAN+rVV10, touch or overlap only slightly, and that functional can close a real gap."]}, "run_times": {"this_property": ["r²SCAN+rVV10 single point with independent-particle optics (12 atoms, 180 k-points, 90-point k-mesh for the optics, 193 bands, k·p interpolation between the k-points): 59 s on 16 vCPUs (AMD EPYC)."]}}